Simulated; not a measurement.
{"formula": "MnCu5Ge2", "space_group": "P4/mmm", "property": "orbital make-up of the electronic states", "method": {"name": "r²SCAN, with Löwdin's projections of the states", "program": "our DFT code", "known_error": "In our tests on 61 crystals, our DFT code and VASP agreed within 0.05 eV on a centre and 1 point on a share nine times in ten, but another choice of orbitals often changes a share by 10 to 60% of itself, and typically moves a centre by 0.1 eV, or by 0.3 for an early metal's d and 0.7 for a metal's p."}, "notes": ["Our DFT code projects the states on free atoms' orbitals, made orthogonal by Löwdin's method, and our own script averages over energy, so counts and shares are approximate.", "A shell's centre is the mean energy of the middle 80% of its filled states, over all its element's atoms, and its marks are the means around their 10% and 90% points. Its count includes its share of the bonds, so a formally empty shell has one too.", "Energies are from the Fermi level, and states are counted down to −12 eV, or −17 for Ge 4s and Ge 4p. A shell may have gaps between its marks, so its centre is a mean and needn't be a level. Weight in a distant band can pull a mark far out, and the centre too.", "Densities of states are of both spins, and are converged to about 5%, except beside narrow peaks and in dips. Those at the Fermi level are averaged over about 0.1 eV, so beside a steep edge they take in its tail.", "The rest of the states lies in shells that aren't named, such as most elements' outer s, or in no orbital, as between the atoms. Most metals' empty p shells aren't projected on, so their neighbours' counts and shares take in part of that weight.", "The remaining notes are on the crystal's structure and ground state.", "r²SCAN can give a metal moments that are too large, or that the real one lacks, and can choose the wrong order."], "caution": "The crystal's structure or ground state is in some doubt; see the notes after the results.", "values": {"filled_shells": {"Mn 3d": {"electrons_per_atom": 5.7, "centre_eV": -3.11, "lower_mark_eV": -5.1, "upper_mark_eV": -1.1}, "Cu 3d": {"electrons_per_atom": 9.7, "centre_eV": -3.47, "lower_mark_eV": -4.8, "upper_mark_eV": -2.2}, "Ge 4s": {"electrons_per_atom": 1.6, "centre_eV": -9.27, "lower_mark_eV": -11.4, "upper_mark_eV": -2.1}, "Ge 4p": {"electrons_per_atom": 3.4, "centre_eV": -4.28, "lower_mark_eV": -7.1, "upper_mark_eV": -0.9}}, "states_at_the_fermi_level_per_eV_per_atom": 0.29, "mean_states_per_eV_per_atom_in_ranges_from_the_fermi_level": {"−1.5 to 0 eV": 0.4, "−0.3 to 0 eV": 0.35, "0 to 0.3 eV": 0.28, "0 to 1.5 eV": 0.37}, "shares_at_the_fermi_level_percent": {"Ge 4p": 24, "Mn 3d": 22, "Cu 3d": 19, "Ge 4s": 6, "the rest": 30}, "states_at_the_fermi_level_per_eV_per_atom_of_its_element": {"Mn 3d": 0.5, "Cu 3d": 0.087, "Ge 4s": 0.071, "Ge 4p": 0.28}}, "structure": {"cell": {"a": 3.697, "c": 7.464}, "sites": [["Mn", "1a", 0, 0, 0], ["Cu", "1d", 0.5, 0.5, 0.5], ["Cu", "4i", 0, 0.5, 0.2577], ["Ge", "1b", 0, 0, 0.5], ["Ge", "1c", 0.5, 0.5, 0]], "relaxed_in": "r²SCAN", "starting_structure": "a calculated one from the Open Quantum Materials Database"}, "ground_state": {"method": "r²SCAN", "program": "our DFT code", "energy_above_hull_meV_per_atom": 57, "magnetic_order": "antiferromagnetic"}, "notes_on_the_results": {"notes": ["Within 1.5 eV of the Fermi level the density of states, per eV and atom and averaged over about 0.1 eV, is highest (0.59) at the lower end of that range. Within 1.5 eV of the Fermi level it is lowest (0.27) at +0.15 eV.", "The remaining notes are on the crystal's structure and ground state.", "The crystal's relaxation moved far from the starting structure.", "In its magnetic order, a distortion shifts atoms by up to 0.02 Å, which is averaged out in the structure that is given."]}, "run_times": {"this_property": ["Our DFT code, r²SCAN single point with density of states (32 atoms, 300 k-points, 972-point k-mesh for the density of states, spin-polarised): 6.7 min on 16 vCPUs (Intel Xeon)."]}}